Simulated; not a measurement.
{"formula": "CrRuIr4", "space_group": "C2/m", "property": "plasma frequency and Fermi velocity", "method": {"name": "r²SCAN", "program": "The DFT code and BoltzTraP2 26.3.1", "known_error": "In our tests on 28 metals, its plasma frequencies missed the measured ones by 13% in the median and were mostly too high, most of all in the magnets Fe and FeSn, at 1.7 and 2.6 times the measured."}, "notes": ["The sums over the Fermi surface are at 300 K, without spin–orbit coupling, averaged over magnetic domains. The plasma frequency is Drude's, unscreened. All electrons are taken to have one mean free path λ, which isn't calculated. Correlations that make electrons heavier are left out.", "These are the figures of the magnetic order that is given, and can change much with that order.", "The remaining notes are on the crystal's structure and ground state.", "r²SCAN puts the magnetic metals Cr, Fe and Co too low in energy beside many of their compounds, so one that has been made can seem unstable, most of all where that element is among its competing phases.", "r²SCAN can give a metal moments that are too large, or that the real one lacks, and can choose the wrong order."], "caution": "Some of these results are doubtful; see the notes after them.", "structure": {"cell": {"a": 4.672, "b": 8.099, "c": 4.669, "beta": 109.7}, "sites": [["Cr", "2a", 0, 0, 0], ["Ru", "2d", 0, 0.5, 0.5], ["Ir", "4g", 0, 0.3354, 0], ["Ir", "4h", 0, 0.1653, 0.5]], "relaxed_in": "r²SCAN", "starting_structure": "a calculated one from the Alexandria database"}, "values": {"plasma_frequency_eV": 5.07, "rms_fermi_velocity_1e5_m_per_s": 3.98, "resistivity_times_mean_free_path_1e-16_ohm_m2": 8.53, "lowest_plasma_frequency_eV": 4.4, "highest_plasma_frequency_eV": 6.04, "resistivity_times_mean_free_path_along_best_axis_1e-16_ohm_m2": 6.49, "resistivity_times_mean_free_path_along_worst_axis_1e-16_ohm_m2": 10.3}, "ground_state": {"method": "r²SCAN", "program": "dft", "energy_above_hull_meV_per_atom": 79, "magnetic_order": "antiferromagnetic"}, "notes_on_the_results": {"notes": ["The plasma frequency is 6.04 eV along [101], 4.62 along [10−1] and 4.40 along b, with a root mean square of 5.07. On their own k-mesh, these sums have 0.86 states per eV and atom at the Fermi level.", "The resistivity times λ is 6.49 × 10⁻¹⁶ Ω m² at 6° from [101], 9.92 at 6° from [10−1] and 10.3 along b, with a harmonic mean of 8.53.", "A check of the slopes at some points suggests that the interpolation makes the plasma frequency about 5% too low.", "The remaining notes are on the crystal's structure and ground state.", "In its magnetic order, a distortion shifts atoms by up to 0.01 Å, which is averaged out in the structure that is given."]}, "run_times": {"this_property": ["r²SCAN single point with band energies, 53 runs (12 atoms, 486 k-points, spin-polarised): from 28 s (bands at 475 k-points) to 2.2 min (bands at 464 k-points) on 16 vCPUs, summing to 58 min.", "BoltzTraP2, band interpolation and Boltzmann transport, 3 runs (12 atoms, 26 bands): from 6 s (242 irreducible k-points) to 21 s (1,762 irreducible k-points) on 4 vCPUs (AMD EPYC), summing to 33 s.", "BoltzTraP2, band interpolation and Boltzmann transport, 2 runs (12 atoms, 26 bands): 57 s (5,105 irreducible k-points) and 10 min (14,722 irreducible k-points) on 32 vCPUs.", "Together these used 22 vCPU-hours."]}}